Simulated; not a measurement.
{"formula": "Y2NiB10", "space_group": "Pbam", "property": "orbital make-up of the electronic states", "method": {"name": "r²SCAN, with Löwdin's projections of the states", "program": "our DFT code", "known_error": "In our tests on 61 crystals, our DFT code and VASP agreed within 0.05 eV on a centre and 1 point on a share nine times in ten, but another choice of orbitals often changes a share by 10 to 60% of itself, and typically moves a centre by 0.1 eV, or by 0.3 for an early metal's d and 0.7 for a metal's p."}, "notes": ["Our DFT code projects the states on free atoms' orbitals, made orthogonal by Löwdin's method, and our own script averages over energy, so counts and shares are approximate.", "A shell's centre is the mean energy of the middle 80% of its filled states, over all its element's atoms, and its marks are the means around their 10% and 90% points. Its count includes its share of the bonds, so a formally empty shell has one too.", "Energies are from the Fermi level, and states are counted down to −12 eV, or −17 for Y 4d and B 2p. A shell may have gaps between its marks, so its centre is a mean and needn't be a level. Weight in a distant band can pull a mark far out, and the centre too.", "Densities of states are of both spins, and are converged to about 5%, except beside narrow peaks and in dips. Those at the Fermi level are averaged over about 0.1 eV, so beside a steep edge they take in its tail.", "The rest of the states lies in shells that aren't named, such as most elements' outer s, or in no orbital, as between the atoms. Most metals' empty p shells aren't projected on, so their neighbours' counts and shares take in part of that weight.", "The d shell of Y is wide enough to take in part of the neighbours' states, so its weight in the filled states and at the Fermi level can be too high."], "values": {"filled_shells": {"Y 4d": {"electrons_per_atom": 1.7, "centre_eV": -4.22, "lower_mark_eV": -9.8, "upper_mark_eV": -0.5}, "Ni 3d": {"electrons_per_atom": 8.6, "centre_eV": -3.12, "lower_mark_eV": -5.1, "upper_mark_eV": -1.6}, "B 2p": {"electrons_per_atom": 2.5, "centre_eV": -5.26, "lower_mark_eV": -11.1, "upper_mark_eV": -1.8}}, "states_at_the_fermi_level_per_eV_per_atom": 0.16, "mean_states_per_eV_per_atom_in_ranges_from_the_fermi_level": {"−1.5 to 0 eV": 0.14, "−0.3 to 0 eV": 0.18, "0 to 0.3 eV": 0.12, "0 to 1.5 eV": 0.15}, "shares_at_the_fermi_level_percent": {"B 2p": 45, "Y 4d": 30, "Ni 3d": 19, "the rest": 5}, "states_at_the_fermi_level_per_eV_per_atom_of_its_element": {"Y 4d": 0.31, "Ni 3d": 0.39, "B 2p": 0.091}}, "structure": {"cell": {"a": 5.536, "b": 11.062, "c": 4.139}, "sites": [["Y", "4g", 0.1855, 0.3626, 0], ["Ni", "2b", 0, 0, 0.5], ["B", "4h", 0.0279, 0.186, 0.5], ["B", "4h", 0.1268, 0.5408, 0.5], ["B", "4h", 0.1604, 0.6985, 0.5], ["B", "8i", 0.2, 0.1142, 0.1988]], "relaxed_in": "r²SCAN", "starting_structure": "a calculated one from the Materials Project"}, "ground_state": {"method": "r²SCAN", "program": "our DFT code", "energy_above_hull_meV_per_atom": 0, "magnetic_order": "none"}, "notes_on_the_results": {"notes": ["Within 1.5 eV of the Fermi level the density of states, per eV and atom and averaged over about 0.1 eV, is highest (0.21) at −0.55 eV. Within 1.5 eV of the Fermi level it is lowest (0.070) at −0.95 eV."]}, "run_times": {"this_property": ["Our DFT code, r²SCAN single point with density of states (26 atoms, 252 k-points, 1,152-point k-mesh for the density of states): 45 s on 16 vCPUs (AMD EPYC)."]}}